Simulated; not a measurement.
{"formula": "SrPd(SO4)2", "space_group": "R-3", "property": "relaxed structure and formation energy", "method": {"name": "r²SCAN", "program": "dft", "known_error": "On oxides and halides in our tests, it missed measured formation enthalpies by 0.07 eV per atom and volumes by 1% on average. Its competing phases and elements may have used any of our builds. Put on one zero, their energies agreed within 0.13 meV per atom in nine of ten, but about one magnetic run in fifty ended in another state."}, "notes": ["A learned potential took the relaxation's first steps, and DFT finished it. No distortion of lower symmetry was looked for, except any that an order of spins or orbitals brings, so the crystal may be unstable against one.", "The hull is built from a list of measured and predicted phases of these elements, in the same method. Most of those were relaxed by a learned potential and then loosely by DFT, which in a few left the potential's cell as it was.", "In our tests the cohesive energies of 22 transition metals missed by 0.4 eV per atom on average, and a compound carries its elements' errors in proportion.", "A label such as O1 counts that element's sites, in the structure's order.", "Our list of phases has no other structure of this formula, so none was compared.", "Its gap is called direct or indirect in the zone of the magnetic cell, which is twice as large as the crystal's primitive cell and folds its bands.", "r²SCAN can choose the wrong magnetic order, or give one to a crystal that really has none."], "caution": "Some of these results are doubtful; see the notes after them.", "structure": {"cell": {"a": 4.862, "c": 21.516}, "sites": [["Sr", "3a", 0, 0, 0], ["Pd", "3b", 0, 0, 0.5], ["S", "6c", 0, 0, 0.2504], ["O", "6c", 0, 0, 0.3193], ["O", "18f", 0.0142, 0.2971, 0.7707]], "relaxed_in": "r²SCAN", "before_relaxation": {"source": "a calculated one from the Alexandria database", "space_group": "R-3", "cell": {"a": 4.923, "c": 22.017}, "sites": [["Sr", "3a", 0, 0, 0], ["Pd", "3b", 0, 0, 0.5], ["S", "6c", 0, 0, 0.2499], ["O", "6c", 0, 0, 0.3178], ["O", "18f", 0.0107, 0.2944, 0.7707]]}}, "values": {"formation_energy_eV_per_atom": -1.708, "energy_above_hull_meV_per_atom": 39, "cohesive_energy_eV_per_atom": 4.59, "band_gap_eV": 1.95, "gap_is_direct": false, "least_direct_gap_eV": 2.01, "density_g_per_cm3": 4.37, "volume_Å3_per_atom": 12.24, "magnetic_order": "antiferromagnetic", "kind_of_order_is_decided_in_this_method": true, "net_moment_μB_per_formula_unit": 0.0, "dimensions_of_bonding": 3, "is_polar": false, "nearest_neighbours_Å": {"S–O": 1.48, "Pd–O": 2.24, "Sr–O": 2.8}, "neighbours": {"Sr": "12 O (6 at 2.80 and 6 at 2.82 Å) [SrO₁₂ cuboctahedron]", "Pd": "6 O at 2.24 Å [PdO₆ octahedron]", "S": "4 O at 1.48 Å", "O1": "1 S at 1.48 Å and 3 Sr at 2.82 Å", "O2": "1 S at 1.48 Å, 1 Pd at 2.24 Å (S–O–Pd 126°) and 1 Sr at 2.80 Å"}, "lowest_mixture_of_other_formulas": [{"formula": "PdSO4", "space_group": "P4_2/m", "share_of_atoms": 0.5, "formation_energy_eV_per_atom": -1.07, "structure_is_from": "OQMD"}, {"formula": "SrSO4", "space_group": "P2_1/c", "share_of_atoms": 0.5, "formation_energy_eV_per_atom": -2.424, "structure_is_by_analogy": true}], "energy_above_that_mixture_meV_per_atom": 39}, "notes_on_the_results": {"notes": ["Through its 12 O, Sr shares edges with 6 Sr and 6 S, and corners with 6 Pd. Through its 6 O, Pd shares corners with 6 Sr and 6 S. Through its 4 O, S shares edges with 3 Sr, and corners with 3 Pd.", "The formation energy is relative to fcc Sr (ferromagnetic in r²SCAN, unlike the real metal; the moments lower that metal by about 8 meV per Sr atom), fcc Pd (ferromagnetic in r²SCAN, unlike the real metal; the moments lower that metal by about 10 meV per Pd atom), orthorhombic S₈ and O₂ molecules.", "The SrSO₄ in the mixture lies 2 meV per atom below a measured form, which is in space group Pnma (COD 9004483).", "Without a U, the gap in r²SCAN of a compound with moments on an open d shell can be several times too narrow."]}, "run_times": {"relaxation_and_ground_state": ["The learned potential PET-MAD, first guess at the structure, which DFT may not use (12 atoms): 12 s on 4 vCPUs (AMD EPYC).", "r²SCAN single point, 7 runs: from 4 s (12 atoms, 81 k-points, light settings) to 11 s (24 atoms, 49 k-points, spin-polarised, light settings) on 4 vCPUs, summing to 57 s.", "r²SCAN single point, 4 runs (spin-polarised): from 5 s (12 atoms, 256 k-points) to 18 s (24 atoms, 128 k-points) on 16 vCPUs (AMD EPYC), summing to 43 s.", "r²SCAN relaxation (12 atoms, 81 k-points, spin-polarised, 7 steps): 11 s on 16 vCPUs (AMD EPYC).", "r²SCAN single point with band energies, 2 runs (24 atoms, 128 k-points, spin-polarised): 29 s (bands at 61 k-points) and 45 s (bands at 154 k-points) on 16 vCPUs (AMD EPYC).", "Together these used 39 vCPU-minutes."]}}